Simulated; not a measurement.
{"fragment": "Ir(CH2CHCHCH2)Cp", "formula": "IrC9H11", "covered_by": "O*, 14 in the cell, or 7.7 a nm²", "abbreviations": {"Cp": "cyclopentadienyl, C5H5"}, "face": "Ir(211)", "about": "Part of a network of reactions for the thermal atomic layer deposition of Ir on itself. The slab was cut from the crystal at rev-vdW-DF2's lattice (a = 3.859 Å), and is 8.5 Å thick, with its lowest 50% of atoms held. It has (111) terraces three atoms wide, between (100) steps. In rev-vdW-DF2's tests of this slab with Cl, CO and an adatom, a finer k-mesh than the energies' moved an energy of adsorption by up to 0.008 eV (0.4%), a wider cell (where the site was the same) by 0.009 eV (0.5%), and more held layers by 0.02 eV (1.2%), where the percentages are of those energies' mean size.", "method": "Plane-wave PAW DFT in our DFT code. rev-vdW-DF2 made the structures and vibrations, from starts that learned potentials proposed, and r²SCAN+rVV10, optB88-vdW and RPBE are single points on those structures. optB88-vdW is close kin to rev-vdW-DF2, so their agreement shows little. RPBE has no dispersion, so it binds large fragments too weakly, to the slab and to each other. A star marks what is adsorbed. Energies are electronic, with no zero-point energy unless they say so. PET-MAD ran with D3 dispersion. The slab is Ir120, with its lowest 60 atoms held, in a cell of 1.82 nm² by 27.5 Å, with a dipole correction. Its k-mesh is 2×2 shifted for structures and 2×2 shifted for energies, which are extrapolated from a Gaussian smearing of 0.2 eV. Each energy had a search for lower electronic states. rev-vdW-DF2's also tested for a magnet, and the other methods have spin only where it found one. In a bond or a structure the slab's atoms are marked (s) and the layer's (l), and z is from the slab's highest atom under the layer alone. Atoms count as bonded within 1.22 times the sum of their covalent radii plus 0.1 Å, and hollows of different stacking aren't told apart. Wavenumbers are with the slab held still, so by the reduced mass the stretch of a bond to one of its atoms is too low, by up to about half where that atom is much the lighter. The layer is held still too, so the stretch of a heavy atom's bond to one of its light atoms can be several times too low. The layer's copies are spectators, and whatever the equation names is added to them. Every structure has that same count, which stay whole on the slab but are arranged anew, and its energy is taken against the layer alone, as its own search arranged it, which needn't be the lowest way. What is added can squeeze the spectators into the rest of a small cell, which can cost more than on a wide face at this coverage. Only a metal atom that is added, bare or in a complex, may bond to spectators, and not if one of its ligands is their like. Any other bond to one counts as another species, and so as another step. Whether such a layer would form, or last at a process's temperature, isn't tested here.", "the_layer_alone_in_rev-vdW-DF2": {"copies_by_their_bonds": {"O to 2 Ir": 10, "O to 3 Ir": 4}}, "known_errors": ["Against 9 binding energies of H, O and small molecules on Ru, Rh and Ir, derived from measurements, the mean absolute error was 0.33 eV (29% of the mean size) in rev-vdW-DF2, 0.49 (43%) in r²SCAN+rVV10, 0.33 (29%) in optB88-vdW and 0.29 (25%) in RPBE. In rev-vdW-DF2, all of them were too strong. RPBE's error is mostly that of NH₃ and two alkanes, which it binds too weakly or not at all. In rev-vdW-DF2, 7 differences between them of over 0.2 eV (0.61 on average) were 25% off, and 100% had the right sign. So rev-vdW-DF2 missed our pass mark (0.2 eV and 25%, with differences under 50% off and 85% right in sign). Trends between faces are barely tested. No measured case had a halogen, a precursor or a large ligand, or was on Mo or a compound.", "In all 26 whole reactions that were checked against tabulated enthalpies (of metal halides, carbonyls and RuO₄), all four methods put the way from the gaseous precursor to the film too far uphill, by a mean 1.6 to 1.9 eV a molecule (47% to 57% of the mean size). Their spread doesn't show this error, and how it's shared among the steps is unknown.", "That check is of clean faces. Among spectators only two values were checked, water's binding among O on Ru and CO's barrier to burning among O on Rh (with 0.44 of a layer, against the measured 0.5), and the mean absolute error was 0.18 eV (20% of the mean size) in rev-vdW-DF2, 0.33 (37%) in r²SCAN+rVV10, 0.18 (21%) in optB88-vdW and 0.27 (30%) in RPBE. These are too few for a pass.", "A lower arrangement may exist. A fragment that is no step's reactant has seldom had such a start.", "Of 161 random states and tops on covered faces, a search twice as long from another seed found one lower by over 0.1 eV for 29 (18%), by 1.12 eV at most, and only a higher one for 25. It found one for 1 of the 2 that had none.", "In 14 random cases with no spin in the narrower cells, VASP's r²SCAN+rVV10 gave the saddles' heights over their two ends within 0.008 eV of this program's on average (1.0% of their mean size), and 0.04 eV at worst."], "search": "The learned potential PET-MAD relaxed 56 starts, and then 48 changes to the lowest. The starts brought the free molecule down onto the layer or into a hole in it, or took its poses from the clean face, so a lower form may lie behind a barrier. One more had DFT's state on the clean face, held while the spectators settled. Another learned potential relaxed the lowest again. DFT relaxed 5 of the proposed structures.", "reaction": "Ir(CH2CHCHCH2)Cp(g) → Ir(CH2CHCHCH2)(Cp)*", "its_energy_eV": {"covered": {"rev-vdW-DF2": -2.33, "r²SCAN+rVV10": -3.04, "optB88-vdW": -2.36, "RPBE": 0.57, "range": "3.61 eV, 174% of their mean size (0.71 eV without RPBE)", "signs": "differ, but only by RPBE's"}, "clean": {"rev-vdW-DF2": -4.46, "r²SCAN+rVV10": -5.11, "optB88-vdW": -4.29, "RPBE": -1.84}}, "rise_from_the_clean_face_eV": {"rev-vdW-DF2": 2.13, "r²SCAN+rVV10": 2.07, "optB88-vdW": 1.93, "RPBE": 2.41, "range": "0.48 eV, 22% of their mean size (0.20 eV without RPBE)", "signs": "agree"}, "entrance": "PET-MAD pressed the molecule through the layer onto the slab and lifted it off in several ways, and DFT relaxed only the highest point of the lowest one or two, with the height of its centre held and springs that keep its bonds from stretching far, which can raise it. A point whose layer then moved by over 0.8 Å is passed over, so the easiest way in may be lower. It lay 2.5 Å from the slab, and at -0.17 eV against the free molecule in rev-vdW-DF2. So no clear barrier over the gas was seen, but the potential may hide one further in. In rev-vdW-DF2 it takes 0.8 eV/Å to hold it there, so it's on a steep slope, and the top lies elsewhere. The layer moved by up to 0.3 Å in that relaxation, so a point further in may lie higher.", "in_rev-vdW-DF2": {"bonded": "Ir to 3 Ir; C to 1 Ir (×2)", "bonded_on_the_clean_face": "Ir to 5 Ir; C to 1 Ir (×5)", "bonds_to_the_slab_Å": {"Ir1–Ir(s)": [2.65, 2.74, 2.81], "C2–Ir(s)": [2.13], "C9–Ir(s)": [2.13]}, "own_bonds_Å": {"Ir1–C5": 2.2, "C2–C5": 1.47, "Ir1–C7": 2.22, "C5–C7": 1.43, "C7–C9": 1.47, "Ir1–C12": 2.21, "Ir1–C14": 2.24, "C12–C14": 1.44, "Ir1–C16": 2.26, "C14–C16": 1.43, "Ir1–C18": 2.27, "C16–C18": 1.44, "Ir1–C20": 2.26, "C12–C20": 1.44, "C18–C20": 1.42}, "bader_charge_e": 0.59, "bader_charges_e": {"Ir1": 0.39, "C2": -0.09, "C5": -0.07, "C7": -0.07, "C9": -0.11, "C12": -0.08, "C14": -0.07, "C16": -0.05, "C18": -0.05, "C20": -0.06}, "work_function_eV": {"the_layer_alone": 6.82, "with_it": 5.16}, "wavenumbers_cm-1": "56 69 71 112 118 127 142 166 229 312 317 323 337 402 444 511 540 546 553 597 718 772 802 809 821 829 860 871 909 911 917 928 977 1005 1041 1043 1047 1058 1063 1076 1106 1156 1182 1239 1335 1337 1341 1392 1399 1406 1417 1425 2961 2976 3030 3039 3047 3056 3133 3151 3154 3161 3168", "to_the_nearest_spectators_Å": ["H17–O(l) 2.36", "H10–O(l) 2.41", "H11–O(l) 2.68"], "structure_Å": "Ir1 0.00 0.00 1.83; C2 2.20 2.04 1.76; H3 3.24 1.88 1.45; H4 2.06 3.08 2.09; C5 1.71 1.05 2.72; H6 1.37 1.42 3.69; C7 2.05 -0.33 2.61; H8 1.93 -0.97 3.49; C9 2.95 -0.81 1.55; H10 3.76 -0.12 1.29; H11 3.37 -1.80 1.76; C12 -0.76 -0.25 3.88; H13 -0.10 -0.17 4.74; C14 -1.04 -1.46 3.16; H15 -0.66 -2.45 3.37; C16 -1.95 -1.12 2.11; H17 -2.37 -1.83 1.40; C18 -2.22 0.29 2.19; H19 -2.89 0.85 1.53; C20 -1.50 0.83 3.29; H21 -1.50 1.87 3.61; Ir(s) -0.88 0.05 -0.84; Ir(s) 1.60 -0.87 -0.10; Ir(s) 0.99 1.82 0.03; O(l) -4.18 -3.34 1.29; O(l) 6.06 0.18 0.68; O(l) 5.34 -2.80 0.23"}, "run_times": ["a search for a fragment's layers with the learned potential PET-MAD (158 atoms): 4,424 s on 16 vCPUs (AMD EPYC).", "anneals by molecular dynamics, and relaxations with a learned potential, and not DFT (134 atoms): 85 s on one shared H100.", "relaxations with a learned potential, and not DFT, 2 runs (134 to 155 atoms): 1 to 3 s each on one shared H100.", "rev-vdW-DF2 relaxation of a slab in our DFT code, 9 runs (134 to 155 atoms): 183 to 4,192 s each on 16 vCPUs (AMD EPYC, Intel Xeon).", "rev-vdW-DF2 single point on a slab in our DFT code, with a search for lower electronic states, 7 runs (134 to 155 atoms): 111 to 1,810 s each on 16 vCPUs (AMD EPYC, Intel Xeon).", "a search for a fragment's poses with the learned potential PET-MAD (141 atoms): 1,799 s on 16 vCPUs (AMD EPYC).", "a search for a fragment's poses among spectators with the learned potential PET-MAD (155 atoms): 1,572 s on 16 vCPUs (Intel Xeon).", "a search for spectators' places around a held fragment with the learned potential PET-MAD (155 atoms): 188 s on 16 vCPUs (Intel Xeon).", "r²SCAN+rVV10 single point on a slab in our DFT code, with a search for lower electronic states, 4 runs (134 to 155 atoms): 558 to 823 s each on 16 vCPUs (Intel Xeon).", "optB88-vdW single point on a slab in our DFT code, with a search for lower electronic states, 4 runs (134 to 155 atoms): 100 to 332 s each on 16 vCPUs (AMD EPYC, Intel Xeon).", "RPBE single point on a slab in our DFT code, with a search for lower electronic states, 4 runs (134 to 155 atoms): 81 to 224 s each on 16 vCPUs (AMD EPYC, Intel Xeon).", "rev-vdW-DF2 force constants of an adsorbate by finite differences in our DFT code, 4 runs (155 atoms): 1,451 to 3,658 s each on 16 vCPUs (AMD EPYC, Intel Xeon).", "rev-vdW-DF2 relaxation with a molecule's height held in our DFT code, with the learned potential PET-MAD choosing the steps, 2 runs (155 atoms): 1,091 to 3,687 s each on 16 vCPUs (Intel Xeon)."]}